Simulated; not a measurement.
{"formula": "FeO", "space_group": "P2_1/m", "property": "the elastic constants, and the bulk, shear and Young's moduli", "method": {"name": "small strains, starting from the crystal as relaxed in PBEsol", "program": "our DFT code", "run_in": "PBEsol", "as_run": ["Our DFT code strained the relaxed crystal, in PBEsol."], "by_quantity": ["elastic constant C₁₁, elastic constant C₁₂, elastic constant C₁₃, elastic constant C₃₃, elastic constant C₄₄, elastic constant C₆₆: PBEsol; from a calculation that gave no moduli"], "in_general": "The cell is strained slightly along each independent direction, its atoms are relaxed, and the elastic constants are read from the stresses, in the ground state's own method and magnetic order. The moduli are Hill's means for a dense polycrystal at 0 K. They say how a perfect crystal gives at first, and nothing of when it yields or breaks. Our DFT code, VASP or ABINIT gives the forces and stresses, and our own scripts fit the constants to them. Outside our DFT code they also relax the atoms, and they correct VASP's stress for its cutoff.", "caveats": ["The ground state's runs didn't search the filling of the open d or f shell, so a state of lower energy, perhaps with a gap, may have been missed.", "Real wüstite lacks some of its Fe. This is ideal FeO, starting from the slightly rhombohedral cell that was measured at 10 K."]}, "notes": ["Our DFT code strained the relaxed crystal, in PBEsol."], "structure": {"cell": {"a": 2.985, "b": 2.886, "c": 4.333, "beta": 96.42}, "sites": [["Fe", "2e", 0.1993, 0.25, 0.214], ["O", "2e", 0.2845, 0.25, 0.7238]], "relaxed_in": "PBEsol", "starting_structure": "a measured one from the Crystallography Open Database"}, "values": {"bulk_modulus_in_GPa": null, "shear_modulus_in_GPa": null, "Young's_modulus_in_GPa": null}, "notes_on_the_results": {"notes": ["Elastic constants in GPa (atoms relaxed under strains of about 2%, x along a and y in the plane of a and b): C₁₁ = 283, C₁₂ = 149, C₁₃ = 147, C₂₂ = 258, C₂₃ = 115, C₃₃ = 292, C₄₄ = −11.9, C₅₅ = 66.4, C₆₆ = 58.8, C₁₅ = −11.6, C₂₅ = −32.1, C₃₅ = −5.8, C₄₆ = 36.6.", "The crystal is mechanically unstable, and has no moduli: a strain in the proportions ε₄ = 1, ε₆ = −0.4 lowers its energy."], "on_the_method": {"caveats": ["The crystal is mechanically unstable, and has no moduli: a strain in the proportions ε₄ = 1, ε₆ = −0.4 lowers its energy."]}}, "run_times": {"this_calculation": ["Our DFT code, PBEsol relaxation in a fixed cell for the elastic constants, 9 runs (8 atoms, 4,232 k-points, spin-polarised): from 90 s (3 steps) to 6.7 min (6 steps) on 16 vCPUs, summing to 30 min."]}}